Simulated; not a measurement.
{"formula": "Mg2SnO4", "space_group": "Imma", "property": "point defect", "of": {"defect": "interstitial O"}, "method": {"name": "HSE06 supercell at one k-point, with the atoms held where r²SCAN left them after a search in PBEsol, and corrected for its size", "program": "VASP 6.6.1, with our DFT code for the band gap and the permittivities, and pydefect 0.10.1 for the correction"}, "notes": ["Charges from +2 to −2 were calculated, in a supercell of 84 atoms whose images lie 10.5 Å apart. There, at one mean-value k-point, away from Γ, VASP relaxed 16 defect structures with PBEsol, and then, with r²SCAN, the best at each charge that the defect held. A relaxation stops, often at its first step in the second functional, once it is predicted to gain under 4 meV more in the first or 8 meV in the second, and that gain is counted. One that runs out of steps may have up to 50 meV left. The size correction (after Kumagai and Oba) uses a static permittivity of 7.5 to 8.8 by axis.", "Each charge's spin was chosen at a k-point that splits degenerate levels, and in PBEsol unless another came close there, so a higher one may be the true one. Only its likeliest places were calculated, so a lower one may have been missed. Only the nearest neighbours are listed, so longer bonds may be left out.", "The remaining notes are on the crystal's structure and ground state.", "The gap in r²SCAN is typically 20 to 30% too narrow, by our tests."], "caution": "Some of these results are doubtful; see the notes after them.", "structure": {"cell": {"a": 6.046, "b": 6.216, "c": 8.596}, "sites": [["Mg", "4c", 0.25, 0.25, 0.25], ["Mg", "4e", 0, 0.25, 0.6371], ["Sn", "4a", 0, 0, 0], ["O", "8h", 0, 0.0181, 0.2357], ["O", "8i", 0.2334, 0.25, 0.0037]], "relaxed_in": "r²SCAN", "starting_structure": "a calculated one from the Materials Project"}, "values": {"host_band_gap_eV": 4.48, "stable_charges": [1, 0, -2], "further_charges_may_be_stable": true, "transition_levels": [{"charges": "+1/0", "above_valence_band_eV": 1.43, "below_conduction_band_eV": 3.05}, {"charges": "0/-2", "above_valence_band_eV": 3.89, "below_conduction_band_eV": 0.59}]}, "ground_state": {"method": "r²SCAN", "program": "our DFT code", "energy_above_hull_meV_per_atom": 10, "magnetic_order": "none"}, "notes_on_the_results": {"notes": ["VASP then ran HSE06 on five of the defect's structures and on the perfect cell, with the atoms held. Those are the states that were stable in r²SCAN or might become so, and the hybrid hasn't tested any other charge. The valence-band top is the perfect cell's highest level, moved by r²SCAN's step from its k-point to the true top, and the gap of 4.5 eV is HSE06's by our DFT code. These values leave out spin–orbit coupling, which hardly changes the ground state's gap.", "The study in r²SCAN has these doubts. At a charge of +2, but for the move of the valence-band top to HSE06's, holes are bound hardly more deeply than in the perfect crystal, if at all, and may lie on the host. So that charge isn't counted. Whether a charge more positive than +1 is stable isn't known, since that turns on an energy that this method can't give. The hybrid ran only on its structures, so a level beside a charge of +2 isn't settled here either.", "As the Fermi level rises through the gap, the defect's charge goes from +1 to 0, then −2. (+1/0) lies 1.43 eV above the valence-band top and 3.05 eV below the conduction-band bottom. (0/−2) lies 3.89 eV above the valence-band top and 0.59 eV below the conduction-band bottom. It takes more than one electron at once, but there the charge −1 lies 0.01 eV higher, so near that a negative U isn't shown.", "Counting from the valence-band top, the study from r²SCAN's energies, in the same gap, has (+2/+1) at 0.06 eV; (+1/0) at 1.51 eV; (0/−1) at 3.80 eV; (−1/−2) at 3.95 eV. Not all of that study's levels are settled.", "At a charge of −2, it has 2 Mg at 1.91 Å, 1 Sn at 2.04 Å and 2 O at 2.22 to 2.31 Å. At a charge of 0, it has 1 O at 1.55 Å. At a charge of +1, with one unpaired electron and 81% of the atoms' spin on two O, it has 1 O at 1.38 Å.", "At a charge of +1, HSE06 leaves a force of 1.9 eV/Å, net of any in the perfect cell, on an atom, so that state might gain up to some tenths of an eV by relaxing.", "HSE06 often makes so wide a gap too narrow, by a few tenths of an eV or, in the widest, by over 2 eV, so levels may lie further from one edge or both than is given, and one just inside the true gap may be missed.", "The remaining notes are on the crystal's structure and ground state.", "The crystal lies 10 meV per atom above another structure of this formula, one from Alexandria in space group P4_122."], "on_the_method": {"known_error": "This sort of defect wasn't checked systematically, but donors' levels deeper than 0.1 eV were 0.3 eV from measured ones on average, and anion vacancies' 0.5 eV."}}, "run_times": {"this_property": ["Our DFT code, r²SCAN single point (14 atoms, 4×4×4 k-mesh): 9 s on 4 vCPUs (AMD EPYC).", "Our DFT code, HSE06 single point with band energies (14 atoms, 3×3×3 k-mesh, bands at 1 k-point): 14 s on 16 vCPUs (AMD EPYC).", "Our DFT code, r²SCAN single point with band energies (14 atoms, 5×5×5 k-mesh, bands at 4 k-points): 11 s on 4 vCPUs (AMD EPYC).", "Our DFT code, r²SCAN DFPT Γ-point phonons, permittivity and Born charges with their ground state (14 atoms, 4×4×4 k-mesh, further k-points of its own for the field's response): 23 s on 16 vCPUs (AMD EPYC).", "pydefect, finite-size charge corrections, 19 runs: 1 to 4 s each on 4 vCPUs (AMD EPYC), summing to 48 s.", "Its runs, timed or not, include those on the perfect crystal, and the semilocal search for the defect's structures."]}}